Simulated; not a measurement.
{"formula": "NiCl6F2", "space_group": "C2/m", "property": "magnetic ground state among collinear orders", "method": {"name": "r²SCAN+U+rVV10 (U = 2.4 eV on Ni)", "program": "dft", "known_error": "On oxides and halides with a U in our tests, it told rightly whether a magnet has a net moment or is an antiferromagnet in 158 of 184, missed measured ordered moments by 0.3 μB on average, and gave an order to 10 of 11 that really have none. Its competing phases and elements may have used any of our builds. Put on one zero, their energies agreed within 0.13 meV per atom in nine of ten, but about one magnetic run in fifty ended in another state."}, "notes": ["The moments are spins alone, and a site's is that within a sphere whose radius is about 0.4 of its atom's shortest bond.", "A label such as Cl3 counts that element's sites, in the structure's order.", "The polarisation is averaged over about 0.1 eV.", "Moments that are too large can reverse the polarisation's sign, as they do in iron."], "caution": "Some of these results are doubtful; see the notes after them.", "values": {"magnetic_order": "ferromagnetic", "kind_of_order_is_decided_in_this_method": false, "net_moment_μB_per_formula_unit": 1.83, "magnetisation_T": 0.12, "site_moments_μB": {"Ni": 1.58, "Cl3": 0.08}, "spin_polarisation_at_fermi_level_percent": 31, "list_of_orders": [{"order": "spins opposed in none of the Ni–Ni pairs at 2.94 Å, all at 7.73 Å and all at 8.25 Å", "energy_meV_per_magnetic_atom": -3.0}, {"order": "parallel spins", "energy_meV_per_magnetic_atom": 0}, {"order": "spins opposed in none of the Ni–Ni pairs at 2.94 Å, none at 7.73 Å and all at 8.25 Å", "energy_meV_per_magnetic_atom": 0.2}, {"order": "spins opposed in none of the Ni–Ni pairs at 2.94 Å, all at 7.73 Å and none at 8.25 Å", "energy_meV_per_magnetic_atom": 1.5}, {"order": "spins opposed in all of the Ni–Ni pairs at 2.94 Å, none at 7.73 Å and half at 8.25 Å", "energy_meV_per_magnetic_atom": 43}]}, "structure": {"cell": {"a": 16.26, "b": 2.95, "c": 7.691, "beta": 99.28}, "sites": [["Ni", "2a", 0, 0, 0], ["Cl", "4i", 0.1483, 0, 0.4213], ["Cl", "4i", 0.15, 0, 0.6823], ["Cl", "4i", 0.1527, 0, 0.0535], ["F", "4i", 0.4997, 0, 0.1636]], "relaxed_in": "r²SCAN+U+rVV10 (U = 2.4 eV on Ni)", "starting_structure": "a calculated one from the Alexandria database"}, "ground_state": {"method": "r²SCAN+U+rVV10", "program": "dft", "energy_above_hull_meV_per_atom": 159}, "notes_on_the_results": {"notes": ["A second start reached a lower form with another magnetic state, so the kind of order isn't decided.", "By their coarse meshes of k-points, the list's energies can be several meV off.", "The crystal's relaxation began in space group P-1 with 9 atoms in the primitive cell, and ended within 0.03 Å of the higher symmetry of space group C2/m.", "Started from a learned potential's guess instead, DFT relaxes the crystal into another form, with space group P-1 and 21.42 Å³ per atom, which is 15 meV per atom lower, and which the energy above the hull doesn't count. That form is antiferromagnetic, with moments of up to 1.71 μB within atomic spheres.", "The magnetic order is undecided, since the lowest states are too close to rank with confidence. One of them has opposed spins and no net moment, and the values are for another.", "No state is clearly lower than this one, of those found from 13 collinear starts. The list's distances and energies, per Ni, are from rougher runs with fewer k-points, on the structure relaxed from parallel spins. With the two compared states relaxed and with the full k-points, the best other state (spins opposed in none of the pairs at 2.94 Å, none at 7.73 Å and all at 8.25 Å) lies 0.3 meV per Ni lower. That is so slight that parallel spins are shown by convention. The list leaves out further states, from +30 up.", "The electrons with a U may settle in several states, and this is the lowest that a search found in this cell.", "The crystal comes out as a metal with its U, which suits insulators: a U favours moments, and an order of charges or orbitals that would open a gap can be missed."]}}